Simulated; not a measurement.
{"formula": "Ba3Pd4P4", "space_group": "C2/m", "property": "electric field gradients and quadrupole couplings", "method": {"name": "r²SCAN", "program": "dft", "known_error": "In our tests on 74 crystals, 83 quadrupole couplings of various elements lay typically 10% from the measured ones, and within 25% four times in five, though small ones can be far off."}, "notes": ["The gradients are for atoms at rest. Vzz is the tensor's principal value of largest size. A coupling is the size of eQVzz/h, for the isotope's tabulated quadrupole moment Q (Stone, IAEA, INDC(NDS)-0833, 2021). A site's number counts its element's sites in the structure's order."], "caution": "Some of these results are doubtful; see the notes after them.", "structure": {"cell": {"a": 24.574, "b": 4.315, "c": 4.597, "beta": 100.5}, "sites": [["Ba", "2a", 0, 0, 0], ["Ba", "4i", 0.3529, 0, 0.8571], ["Pd", "4i", 0.0993, 0, 0.5994], ["Pd", "4i", 0.2505, 0, 0.2851], ["P", "4i", 0.2005, 0, 0.7107], ["P", "4i", 0.4523, 0, 0.4539]], "relaxed_in": "r²SCAN", "starting_structure": "a calculated one from the Alexandria database"}, "values": {"sites": {"Ba1": {"Vzz_1e21_V_per_m2": -7.64, "asymmetry": 0.24, "Vzz_axis": "along c", "isotope": "137Ba", "quadrupole_coupling_size_MHz": 43.6, "highest_NQR_line_MHz": 22.0}, "Ba2": {"Vzz_1e21_V_per_m2": -5.38, "asymmetry": 0.98, "isotope": "137Ba", "quadrupole_coupling_size_MHz": 30.7, "highest_NQR_line_MHz": 17.6}, "Pd1": {"Vzz_1e21_V_per_m2": null}, "Pd2": {"Vzz_1e21_V_per_m2": null}, "P1": {"Vzz_1e21_V_per_m2": 0.85, "asymmetry": 0.32}, "P2": {"Vzz_1e21_V_per_m2": 8.68, "asymmetry": 0.77}}}, "ground_state": {"method": "r²SCAN", "program": "dft", "energy_above_hull_meV_per_atom": 52, "magnetic_order": "none"}, "notes_on_the_results": {"notes": ["In 10²¹ V/m², Vzz comes out as +14.7 (asymmetry 0.03) at Pd1 and +4.73 (asymmetry 0.66) at Pd2. That isn't given as a value, since it's what is left of large parts that cancel, on which our codes have disagreed.", "At P1 and P2, a coarser mesh of k-points may change the gradient by up to a quarter, or by 0.04 × 10²¹ V/m² where it is small.", "Where the asymmetry is near 1, Vzz's sign and axis say little.", "The remaining notes are on the crystal's structure and ground state.", "Another structure of this formula, one from OQMD in space group Pmmm, lies 24 meV per atom below the crystal."]}, "run_times": {"this_property": ["r²SCAN single point with electric field gradients, 2 runs (11 atoms): 10 s (392 k-points) and 16 s (800 k-points) on 16 vCPUs (AMD EPYC)."]}}